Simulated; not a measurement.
{"formula": "Nb2Co2InSb", "space_group": "I-42d", "property": "large polarons", "method": {"name": "r²SCAN, by Fröhlich's model and Feynman's solution of it, from the band masses, the Born charges and the vibrations at Γ", "program": "dft", "known_error": "In our tests on six simple semiconductors and halides, the electrons' coupling lay within 20% of the value that follows from measurements in five (listed by Devreese, arXiv:cond-mat/0004497) and was half of it in CuCl (whose measured phonon we took from memory), and holes, edges of d or f bands and compounds of Pb, Bi or Po weren't tested."}, "notes": ["Spin–orbit coupling is left out. Where an edge is made of the levels of In or Sb, other than s levels, it can change that carrier's mass severalfold, and the other values change with the mass.", "Masses are in electron masses, at the polar phonons' energy from each band edge, and α is the Fröhlich coupling. The model leaves out short-range forces, which can trap a carrier whatever its α.", "Here k is in the reciprocal vectors of the cell that is given.", "The remaining notes are on the crystal's structure and ground state.", "In an intermetallic compound, boride, carbide or silicide of a transition metal, the gap in r²SCAN can be too wide as well as too narrow."], "caution": "Some of these results are doubtful; see the notes after them.", "structure": {"cell": {"a": 5.924, "c": 11.856}, "sites": [["Nb", "8c", 0, 0, 0.2473], ["Co", "8d", 0.2622, 0.25, 0.125], ["In", "4a", 0, 0, 0], ["Sb", "4b", 0, 0, 0.5]], "relaxed_in": "r²SCAN", "starting_structure": "a calculated one from the Open Quantum Materials Database"}, "values": {"electron_frohlich_coupling": null, "electron_polaron_binding_meV": null, "electron_polaron_mass_m_e": null, "hole_frohlich_coupling": 0.215, "hole_polaron_binding_meV": 8.2, "hole_polaron_mass_m_e": 0.5, "mean_longitudinal_polar_phonon_meV": 38}, "ground_state": {"method": "r²SCAN", "program": "dft", "energy_above_hull_meV_per_atom": 0, "magnetic_order": "none"}, "notes_on_the_results": {"notes": ["ε∞ is 22.73 and ε₀ is 35.2, and 1/ε∞ − 1/ε₀, as a mean over directions, is 0.0156. The longitudinal polar modes that screen most lie at about 39 meV.", "Electrons, at Γ: the conductivity mass is 1.1, and α uses ⟨√m⟩² = 1.2. Summed over the polar modes, α is 0.32, and with a mean phonon of 38 meV the length √(ħ/2mω) is 9.3 Å. The polaron is bound by 12.2 meV, and its mass is 1.2. None of these numbers for the electrons counts as a value, since in r²SCAN another valley at the zone-boundary point k = (0, 0, 1), or a flat stretch of the band, lies within 0.05 eV of their edge, and the model leaves that out.", "Holes, at Γ: the conductivity mass is 0.48, and α uses ⟨√m⟩² = 0.53, over 2 bands. Summed over the polar modes, α is 0.21, and with a mean phonon of 38 meV the length √(ħ/2mω) is 13.7 Å. The polaron is bound by 8.2 meV, and its mass is 0.50. With the band's anisotropy, the coupling is taken to add to the polaron's mass as α = 0.25 would in a round band. By direction and band, the masses run from about 0.25 to 1.7 or more, so one mass stands for them only roughly.", "With so narrow a calculated gap, ε∞ and a light band's mass can be far off, and the polarons' values with them."]}, "run_times": {"this_property": ["r²SCAN DFPT Γ-point phonons, permittivity and Born charges with their ground state (12 atoms, 147 k-points, further k-points of its own for the field's response): 68 s on 16 vCPUs (AMD EPYC).", "r²SCAN single point with band energies, 4 runs (12 atoms, 147 k-points): from 13 s (bands at 3 k-points) to 34 s (bands at 49 k-points) on 4 vCPUs (AMD EPYC), summing to 79 s.", "Together these used 23 vCPU-minutes."]}}